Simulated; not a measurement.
{"formula": "AsSe2", "space_group": "C2", "property": "point defect", "of": {"defect": "F on Se's site", "site": ["Se", "4c", 0.168, 0.7924, 0.8515]}, "method": {"name": "DD-RSH-CAM supercell at one k-point, with the atoms held where r²SCAN+rVV10 left them after a search in PBEsol, and corrected for its size", "program": "VASP 6.6.1, with our DFT code for the band gap and the permittivities, and pydefect 0.10.1 for the correction", "known_error": "Seventeen donors' levels were 0.19 eV from measured ones on average, but the six deeper than 0.1 eV were 0.4 off and the worst 1.7."}, "notes": ["Charges from +1 to −1 were calculated, in a supercell of 48 atoms whose images lie 9.9 Å apart. There, at one mean-value k-point, away from Γ, VASP relaxed twelve defect structures with PBEsol, and then, with r²SCAN+rVV10, the best at each charge that the defect held. A relaxation stops, often at its first step in the second functional, once it is predicted to gain under 4 meV more in the first or 8 meV in the second, and that gain is counted. One that runs out of steps may have up to 50 meV left. The size correction (after Kumagai and Oba) uses a static permittivity of 7.4 to 18.3 by axis. Of three sites it is on the one that is lowest at a charge of +1, by 0.20 and 0.26 eV in PBEsol. Its other charges were started only there, and on another site its levels may differ. Of the four sites that Se has, only three were calculated.", "Only the nearest neighbours are listed, so longer bonds may be left out.", "The remaining notes are on the crystal's structure and ground state.", "The gap in r²SCAN+rVV10 is typically 20 to 30% too narrow, by our tests."], "caution": "Some of these results are doubtful; see the notes after them.", "values": {"host_band_gap_eV": 1.83, "stable_charges": [1, 0, -1], "transition_levels": [{"charges": "+1/0", "above_valence_band_eV": 1.23, "below_conduction_band_eV": 0.6}, {"charges": "0/-1", "above_valence_band_eV": 1.24, "below_conduction_band_eV": 0.58}]}, "structure": {"cell": {"a": 15.449, "b": 4.167, "c": 11.925, "beta": 124.1}, "sites": [["As", "4c", 0.1322, 0, 0.4403], ["As", "4c", 0.1841, 0.9133, 0.059], ["Se", "4c", 0.0333, 0.2789, 0.932], ["Se", "4c", 0.0916, 0.3678, 0.5662], ["Se", "4c", 0.168, 0.7924, 0.8515], ["Se", "4c", 0.2039, 0.3793, 0.3512]], "relaxed_in": "r²SCAN+rVV10", "starting_structure": "a calculated one from the Alexandria database"}, "ground_state": {"method": "r²SCAN+rVV10", "program": "our DFT code", "energy_above_hull_meV_per_atom": 15, "magnetic_order": "none"}, "notes_on_the_results": {"notes": ["VASP then ran DD-RSH-CAM on three of the defect's structures and on the perfect cell, with the atoms held. Those are the states that were stable in r²SCAN or might become so, and the hybrid hasn't tested any other charge. The valence-band top is the perfect cell's highest level, moved by r²SCAN's step from its k-point to the true top, and the gap of 1.8 eV is DD-RSH-CAM's by our DFT code. DD-RSH-CAM's share of exact exchange falls from 100% at short range to 10% at long range, which is the inverse of the crystal's electronic permittivity, and is half way between at 0.4 Å.", "As the Fermi level rises through the gap, the defect's charge goes from +1 to 0, then −1. (+1/0) lies 1.23 eV above the valence-band top and 0.60 eV below the conduction-band bottom. (0/−1) lies 1.24 eV above the valence-band top and 0.58 eV below the conduction-band bottom.", "Counting from the valence-band top, the study from r²SCAN+rVV10's energies, in HSE06's gap of 1.8 eV, has (+1/−1) at 1.00 eV. That puts (+1/−1) 0.77 eV below HSE06's conduction-band bottom.", "At a charge of +1, it has 1 As at 1.78 Å, where Se had 2 As at 2.40 to 2.47 Å (of which 1 As is now 3.42 Å away), and lies 0.7 Å off the site, and one As atom has moved 0.7 Å away from the defect's site. At a charge of 0, with one unpaired electron and 67% of the atoms' spin on one As, it has 1 As at 1.80 Å, where Se had 2 As at 2.40 to 2.47 Å (of which 1 As is now 3.13 Å away), and lies 1.0 Å off the site. At a charge of −1, it has 1 As at 1.80 Å, where Se had 2 As at 2.40 to 2.47 Å (of which 1 As is now 2.98 Å away), and lies 1.3 Å off the site.", "At a charge of +1, DD-RSH-CAM leaves a force of 0.9 eV/Å, net of any in the perfect cell, on an atom, so that state might gain up to some tenths of an eV by relaxing.", "The charge 0 is stable by only 0.01 eV, which is within this method's error, so it may not be stable at all."]}, "run_times": {"this_property": ["Our DFT code, r²SCAN DFPT permittivity and Born charges with their ground state (12 atoms, 80 k-points, further k-points of its own for the field's response): 67 s on 16 vCPUs (AMD EPYC).", "Our DFT code, RPA@r²SCAN dielectric matrix at one q-point with its ground state (12 atoms, 3 k-points, 1,326 empty bands, 150 eV screening cutoff): 55 s on 16 vCPUs (AMD EPYC).", "Our DFT code, DD-RSH-CAM single point (12 atoms, 54 k-points): 3.3 min on 16 vCPUs (AMD EPYC).", "Our DFT code, DD-RSH-CAM's screened stand-in single point with band energies (12 atoms, 54 k-points, bands at 6 k-points): 5.1 min on 16 vCPUs (AMD EPYC).", "Our DFT code, r²SCAN single point, 2 runs (12 atoms): 17 s (36 k-points) and 41 s (120 k-points) on 4 vCPUs (AMD EPYC).", "Our DFT code, r²SCAN single point with band energies (12 atoms, 36 k-points, bands at 84 k-points): 17 s on 16 vCPUs (AMD EPYC).", "Our DFT code, r²SCAN single point with band energies, 4 runs (12 atoms): from 14 s (36 k-points, bands at 15 k-points) to 25 s (81 k-points, bands at 4 k-points) on 4 vCPUs (AMD EPYC), summing to 78 s.", "Our DFT code, HSE06 single point with band energies (12 atoms, 54 k-points, bands at 6 k-points): 4.5 min on 16 vCPUs (AMD EPYC).", "Our DFT code, r²SCAN DFPT Γ-point phonons, permittivity and Born charges with their ground state (12 atoms, 80 k-points, further k-points of its own for the field's response): 1.8 min on 16 vCPUs (AMD EPYC).", "pydefect, finite-size charge corrections, 13 runs: 2 to 3 s each on 4 vCPUs (AMD EPYC), summing to 34 s.", "Its runs, timed or not, include those on the perfect crystal, and the semilocal search for the defect's structures."]}}